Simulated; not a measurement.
{"formula": "RbTlMn2Br8", "space_group": "P-3", "property": "electric field gradients and quadrupole couplings", "method": {"name": "r²SCAN+U+rVV10 (U = 1.7 eV on Mn)", "program": "dft", "known_error": "In our tests on 74 crystals, none a known magnet or with a U, 83 quadrupole couplings lay typically 10% from the measured ones, but small ones can be far off, and in four salts with nearly degenerate d orbitals Fe's Mössbauer splittings were mostly 1.6 to 3 times too large."}, "notes": ["The gradients are for atoms at rest. Vzz is the tensor's principal value of largest size. A coupling is the size of eQVzz/h, for the isotope's tabulated quadrupole moment Q (Stone, IAEA, INDC(NDS)-0833, 2021). A site's number counts its element's sites in the structure's order.", "Spin–orbit coupling is left out, which can move the gradients at and beside Tl. In our tests it moved some heavy elements' by next to nothing, and Bi's in Bi₂Se₃ by over half.", "We haven't compared a gradient at Tl with measurement, so the known error doesn't cover it.", "The gradients are those of the magnetic state, whose order, uneven filling of the orbitals or slight distortion can give a site a gradient or an asymmetry that the structure's symmetry forbids. Where it makes a site's atoms differ, the largest is given. An NQR line leaves out the hyperfine field of that order, which would split it.", "The remaining notes are on the crystal's structure and ground state.", "In our tests on five chlorides and bromides, the gap in r²SCAN with a U was up to 1.5 eV too narrow.", "r²SCAN+U+rVV10 can choose the wrong magnetic order, or give one to a crystal that really has none."], "structure": {"cell": {"a": 6.78, "c": 9.615}, "sites": [["Rb", "1a", 0, 0, 0], ["Tl", "1b", 0, 0, 0.5], ["Mn", "2d", "1/3", "2/3", 0.253], ["Br", "2d", "1/3", "2/3", 0.0001], ["Br", "6g", -0.0289, 0.3112, 0.3276]], "relaxed_in": "r²SCAN+U+rVV10 (U = 1.7 eV on Mn)", "starting_structure": "a calculated one from the Alexandria database"}, "values": {"sites": {"Rb": {"Vzz_1e21_V_per_m2": 1.25, "asymmetry": 0.02, "isotope": "87Rb", "quadrupole_coupling_size_MHz": 4.05, "highest_NQR_line_MHz": 2.02}, "Tl": {"Vzz_1e21_V_per_m2": -2.34, "asymmetry": 0.05}, "Mn": {"Vzz_1e21_V_per_m2": -2.53, "asymmetry": 0.0, "isotope": "55Mn", "quadrupole_coupling_size_MHz": 20.2, "highest_NQR_line_MHz": 6.06}, "Br1": {"Vzz_1e21_V_per_m2": 16.8, "asymmetry": 0.0, "Vzz_axis": "along c (towards a neighbouring Mn)", "isotope": "79Br", "quadrupole_coupling_size_MHz": 126, "highest_NQR_line_MHz": 62.8}, "Br2": {"Vzz_1e21_V_per_m2": 26.4, "asymmetry": 0.64, "Vzz_axis": "at 48° to its shortest bond (to Mn)", "isotope": "79Br", "quadrupole_coupling_size_MHz": 197, "highest_NQR_line_MHz": 105}}}, "ground_state": {"method": "r²SCAN+U+rVV10", "program": "dft", "energy_above_hull_meV_per_atom": 73, "magnetic_order": "antiferromagnetic"}, "notes_on_the_results": {"notes": ["By Löwdin's projections, Br1's p orbital along the axis of Vzz holds 1.78 electrons, and the two across it 1.93 each on average; Br2's p orbital along the axis of Vzz holds 1.64 electrons, and the two across it 1.90 each on average. These counts move charge from anions to cations, so they compare only between sites with like neighbours, and to about 0.03 electron. In our tests such counts followed large changes of a gradient, but not always those of about 10%."]}, "run_times": {"this_property": ["r²SCAN+U+rVV10 single point with electric field gradients (24 atoms, 72 k-points, spin-polarised): 85 s on 16 vCPUs (Intel Xeon).", "r²SCAN+U+rVV10 single point (24 atoms, 72 k-points, spin-polarised): 2.4 min on 16 vCPUs (Intel Xeon).", "Together these used 61 vCPU-minutes."]}}